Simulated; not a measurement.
{"formula": "Pd", "space_group": "Fm-3m", "property": "dilute substitutional solute", "of": {"solute": "Ga"}, "method": {"name": "r²SCAN supercell, relaxed in a fixed cell and corrected for its strain", "program": "dft", "known_error": "In pure non-magnetic metals, plain r²SCAN missed 22 measured heats of solution by 0.13 eV on average and up to 0.5, 32 changes of volume by 0.6 Å³ and up to 3.8, with transition metals' the worst, and 18 bindings with a vacancy by 0.07 eV and up to 0.2, and all three heats at saturation were 0.3 to 0.7 eV too high; no magnet was checked in this functional."}, "notes": ["One atom of Ga took the place of one of Pd in a ferromagnetic supercell of 48 atoms that repeats every 9.6 Å, and the atoms were relaxed in the fixed cell.", "No site between the atoms was calculated. Each relaxation kept its starting symmetry, so a lower form with less would have been missed. Zero-point motion and the entropy of vibrations are left out."], "caution": "The crystal's structure or ground state is in some doubt; see the notes after the results.", "structure": {"cell": {"a": 3.912}, "sites": [["Pd", "4a", 0, 0, 0]], "relaxed_in": "r²SCAN", "starting_structure": "a measured one from the Crystallography Open Database"}, "values": {"replaces": "Pd", "heat_of_solution_from_its_element_eV": -1.98, "heat_of_solution_at_saturation_eV": 0.13, "change_of_volume_Å3_per_solute_atom": -1.8}, "ground_state": {"method": "r²SCAN", "program": "dft", "energy_above_hull_meV_per_atom": 0, "magnetic_order": "ferromagnetic"}, "notes_on_the_results": {"notes": ["Its heat of solution is −1.98 eV, counted from α-Ga (space group Cmce), so dissolving it gives off heat. At saturation the heat is 0.13 eV, with a chemical potential, counted from the element at 0 K, of −2.11 eV for Ga, in equilibrium with solid Pd₅Ga (structure by analogy). The higher that is, the less dissolves.", "Relaxing moves the nearest atoms: 12 Pd by 0.03 Å inwards on average. By the cell's stress and the host's bulk modulus, each atom of Ga would shrink the crystal by 1.8 Å³, or 12% of a mean atom's volume. The Ga has next to no moment. It changes the crystal's net moment by −2.78 μB.", "The remaining notes are on the crystal's structure and ground state.", "Learned potentials relaxed some other structures of this formula and put them higher, and DFT didn't calculate them, so one may still be lower.", "DFT often gives a metal weak moments that the real one lacks, so this one's may not be real."]}, "run_times": {"this_property": ["Choice of a supercell: 4 s on 16 vCPUs (AMD EPYC).", "r²SCAN single point, 3 runs (1 atom, 10,368 k-points, spin-polarised): 42 to 52 s each on 4 vCPUs (AMD EPYC), summing to 2.3 min.", "r²SCAN single point (48 atoms, 6×6×6 k-mesh, spin-polarised): 6.1 min on 16 vCPUs (AMD EPYC).", "r²SCAN relaxation in a fixed cell, 2 runs (48 atoms, 3×3×3 k-mesh, spin-polarised): 70 s (3 steps) and 91 s (4 steps) on 16 vCPUs (AMD EPYC).", "Together these used 2.5 vCPU-hours.", "Its runs, timed or not, include those on the perfect crystal, but not any shared ones behind its elements' energies and its competing phases."]}}